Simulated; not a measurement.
{"formula": "Cu2SiS3", "space_group": "Cmc2_1", "property": "barrier to an ion's migration", "of": {"ion": "Cu", "charge": 1, "mechanism": "vacancy", "path": "the easiest that leads in all three directions"}, "method": {"name": "r²SCAN in a supercell, on paths from nudged elastic bands in the learned potential PET-MAD", "program": "The DFT code, with UPET 0.3.1 and ASE 3.30 for the paths", "known_error": "For vacancies of singly charged cations in eleven crystals in our tests, plain r²SCAN missed measured barriers by 0.1 eV on average, and at worst by 0.3 eV."}, "notes": ["The barrier is the least energy, above the lowest form of one isolated vacancy, at which the hops that were found join into one network in three directions. The energy to make the vacancy, its binding to other defects, and zero-point motion are left out.", "The supercell has 48 atoms and repeats every 8.8 Å, with the crystal's lattice held. The vacancy is made by removing Cu⁺, against a uniform background charge, so no polaron goes with it.", "The potential's own figures, the neighbours at the saddle and the size corrections come from structures that the learned potential PET-MAD relaxed and DFT didn't. The potential was trained on r²SCAN, and has no notion of charge.", "Each energy has its own size correction, for the strain between the defect and its periodic copies, which the potential finds in a cell of 288 atoms.", "The search follows a limited number of forms and hops, and can miss a lower path.", "Fixed settings of the search for hops, unless a run says otherwise: BFGS relaxes the defect's forms to 0.015 eV/Å or for 150 steps, whichever comes first. Each hop is first relaxed halfway along, in up to 5 of the roomiest ways past the atoms in between. Only hops that may bear on a barrier, and a few more, get a band, by one of those ways. Another way gets one only if its middle lies below that band's top, so a lower way can be missed. A band starts with 5 to 9 images between its ends, and has springs of 1 eV/Å² and the improved tangent. FIRE moves it to 0.3 eV/Å or for 25 steps, and then, with its top image climbing and looser limits for the others, to 0.04 eV/Å or for 80 steps. A band that passes a resting place is split there. A top image that hasn't settled is then moved on its own, by BFGS. A hop is given up if its ends relax to other places, if over 0.12 eV/Å is left on its top image, or if an atom jumps over 2.2 Å between images. In a larger cell BFGS relaxes each form and saddle to 0.01 eV/Å or for 110 steps, with a saddle kept from moving along its band. Any band still running 120 minutes into the search is stopped, and so is any relaxation at 180 minutes.", "Fixed settings of DFT's correction of a hop: it takes up to 10 quasi-Newton steps, which start from the potential's force constants and move no atom over 0.2 Å. They end once the next is predicted to change the energy by under 0.02 eV, or 0.06 after the last that is allowed, and that change is added. A saddle whose first forces reach 0.15 eV/Å (rms) is also tested by a step off it, if any step is left.", "The remaining notes are on the crystal's structure and ground state.", "r²SCAN puts Cu's and Ag's filled d levels too high, so such a compound's gap is typically 0.6 to 1.1 eV too narrow, and can close."], "values": {"barrier_in_all_three_directions_eV": 0.72, "hops_calculated_in_DFT": [{"between": "two Cu sites", "length_Å": 3.67, "direction": "in the bc plane", "saddle_above_the_lowest_form_eV": 0.66}, {"between": "two Cu sites", "length_Å": 3.52, "direction": "along a", "saddle_above_the_lowest_form_eV": 0.71}, {"between": "two Cu sites", "length_Å": 3.75, "saddle_above_the_lowest_form_eV": 0.72}], "neighbours_of_the_moving_ion": {"at_the_limiting_saddle": "2 S at 2.11 to 2.16 Å, 2 more S at 2.76 to 2.97 Å and 2 Si at 3.14 to 3.46 Å", "nearest_other_atom_there": "Cu at 2.59 Å", "nearest_S_there_had_they_not_moved": "1.89 to 1.94 Å", "nearest_S_when_it_is_on_its_lattice_site": "4 at 2.27 to 2.31 Å"}, "size_correction_in_the_barrier_eV": -0.02, "by_the_learned_potential_alone": {"barrier_in_all_three_directions_eV": 0.71, "energies_along_the_limiting_hop_without_size_correction_eV": [0.0, 0.21, 0.56, 0.73, 0.66, 0.5, 0.37, 0.18, 0.0], "limiting_hop_bows_by_Å": 0.7}}, "structure": {"cell": {"a": 10.912, "b": 6.351, "c": 6.043}, "sites": [["Cu", "8b", 0.1614, 0.1638, 0], ["Si", "4a", 0, 0.3309, 0.471], ["S", "4a", 0, 0.3448, 0.8429], ["S", "8b", 0.1616, 0.177, 0.375]], "relaxed_in": "r²SCAN", "starting_structure": "a calculated one from the Materials Project"}, "ground_state": {"method": "r²SCAN", "program": "dft", "energy_above_hull_meV_per_atom": 8, "magnetic_order": "none"}, "notes_on_the_results": {"notes": ["For the lowest vacancy, the limiting saddle and 1 of the other saddles, DFT's energy is that of a structure which the potential relaxed and DFT didn't, since DFT's forces on it were already small.", "On the potential's vacancy and saddle, r²SCAN found forces of 0.08 eV/Å (rms), for which the change from relaxing, under 0.02 eV, was only estimated.", "Of 6 candidate hops, the potential has a finished band for 4. With no correction for the cell's size, it has the limiting hop's top at 0.73 eV. The lowest hop that this calculation left to the potential is one of 3.72 Å in the ab plane, with its top at 0.79 eV. Those with no finished band include one of 5.09 Å, whose roughly relaxed middle lies at 1.26 eV.", "The easiest path, which crosses the crystal along c, takes 0.66 eV, by a calculation that rests partly on structures which only the potential relaxed.", "In the supercell the potential has 0.67 eV for the saddle that limits its own easiest path, and on the same structures, with no atom moved, a second potential, PET-OMat, has 0.69 eV."]}, "run_times": {"this_property": ["The learned potential PET-MAD, relaxations and nudged elastic bands for a vacancy's hops, then single points of the smaller cell in PET-OMat (47 atoms, at least 4 paths, minima and saddles relaxed again with 287 atoms): 93 s on 16 vCPUs (AMD EPYC).", "The learned potential PET-MAD, finite-difference Hessian to precondition DFT's steps, 4 runs (47 atoms): 27 to 41 s each on 4 vCPUs (AMD EPYC), summing to 2.3 min.", "r²SCAN single point, 5 runs (47 atoms, 1 k-point, charged cell): 9 to 19 s each on 4 vCPUs (AMD EPYC), summing to 70 s.", "Together these used 39 vCPU-minutes."]}}